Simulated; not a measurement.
{"formula": "InNb3(PO4)6", "space_group": "R3", "property": "band gap under pressure", "method": {"name": "r²SCAN, from cells of slightly less and more volume with the shape and atoms relaxed, at 0 K", "program": "dft", "known_error": "In our tests of r²SCAN on nine mostly stiff crystals without moments, the gap's dE/d ln V was on average 1.0 eV from the measured one and its dE/dP 7 meV per GPa, though a soft crystal's error per GPa can be many times that."}, "notes": ["The remaining notes are on the crystal's structure and ground state.", "In a wide-gap oxide of Ti, V, Nb, Ta, Mo or W, the gap in r²SCAN is typically 0 to 15% below the measured edge of absorption, by our tests."], "structure": {"cell": {"a": 8.691, "c": 22.373}, "sites": [["In", "3a", 0, 0, 0.0006], ["Nb", "3a", 0, 0, 0.2186], ["Nb", "3a", 0, 0, 0.5009], ["Nb", "3a", 0, 0, 0.7171], ["P", "9b", 0.0019, 0.7181, 0.1087], ["P", "9b", 0.0557, 0.3834, 0.2763], ["O", "9b", 0.0058, 0.8136, 0.4545], ["O", "9b", 0.0174, 0.1902, 0.2689], ["O", "9b", 0.0531, 0.8432, 0.7647], ["O", "9b", 0.0616, 0.8388, 0.0558], ["O", "9b", 0.1589, 0.481, 0.2199], ["O", "9b", 0.1594, 0.6873, 0.8322], ["O", "9b", 0.1704, 0.4432, 0.6143], ["O", "9b", 0.1803, 0.4631, 0.3308]], "relaxed_in": "r²SCAN", "starting_structure": "a guess, made by putting other elements into another crystal's structure, and relaxing or resizing it with learned potentials"}, "values": {"gap_slope_with_pressure_meV_per_GPa": 43.0, "gap_slope_with_log_volume_eV": -2.46, "least_direct_gap_slope_with_log_volume_eV": -2.6, "hydrostatic_bulk_modulus_GPa": 57.4}, "ground_state": {"method": "r²SCAN", "program": "dft", "energy_above_hull_meV_per_atom": 0, "band_gap_eV": 3.52, "magnetic_order": "none"}, "notes_on_the_results": {"notes": ["With 2% less and more volume (steps of 0.02 in ln V), and the shape and atoms relaxed, the pressure changes by +1.12 and −1.17 GPa, which is a bulk modulus of 57.4 GPa. Each 1% of volume changes a by 0.21% and c by 0.59%.", "The r²SCAN gap changes by +45 meV when squeezed and by −53 meV when stretched, so dE/d ln V is −2.46 eV and dE/dP is 43.0 meV per GPa.", "The least direct gap changes by +50 meV when squeezed and by −54 meV when stretched, so its dE/d ln V is −2.60 eV and its dE/dP is 45.4 meV per GPa."]}, "run_times": {"this_property": ["r²SCAN relaxation in a fixed cell, 7 runs (34 atoms, 98 k-points): from 94 s (4 steps) to 4.4 min (9 steps) on 16 vCPUs (Intel Xeon), summing to 20 min.", "r²SCAN single point with band energies, 3 runs (34 atoms, 25 k-points, bands at 33 k-points): 24 to 43 s each on 16 vCPUs, summing to 96 s.", "Together these used 5.8 vCPU-hours."]}}